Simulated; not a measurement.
{"formula": "Ca2Zn2Sb3", "space_group": "C2/m", "property": "orbital make-up of the electronic states", "method": {"name": "r²SCAN+rVV10, with Löwdin's projections of the states", "program": "our DFT code", "known_error": "In our tests on 61 crystals, our DFT code and VASP agreed within 0.05 eV on a centre and 1 point on a share nine times in ten, but another choice of orbitals often changes a share by 10 to 60% of itself, and typically moves a centre by 0.1 eV, or by 0.3 for an early metal's d and 0.7 for a metal's p."}, "notes": ["Our DFT code projects the states on free atoms' orbitals, made orthogonal by Löwdin's method, and our own script averages over energy, so counts and shares are approximate.", "A shell's centre is the mean energy of the middle 80% of its filled states, over all its element's atoms, and its marks are the means around their 10% and 90% points. Its count includes its share of the bonds, so a formally empty shell has one too.", "In our tests against measurement (in arXiv:1505.05245 and arXiv:2007.11150), r²SCAN put the d states of Zn and Cd 1.6 to 3.2 eV too high.", "Energies are from the valence-band top, and states are counted down to −17 eV. A shell may have gaps between its marks, so its centre is a mean and needn't be a level. Weight in a distant band can pull a mark far out, and the centre too.", "The shares of the highest filled and the lowest empty state are means over any states that are degenerate with them. Those within 0.3 eV can differ, since a flatter band nearby can outweigh that state.", "The rest of the states lies in shells that aren't named, such as most elements' outer s, or in no orbital, as between the atoms. Most metals' empty p shells aren't projected on, so their neighbours' counts and shares take in part of that weight.", "The empty d shell of Ca is projected on for the shares, and not for the counts.", "The d shell of Ca is wide enough to take in part of the neighbours' states, so its weight in the filled states can be too high.", "These states are calculated without spin–orbit coupling, which would split Sb 5p, and could mix or swap the make-up of the band edges.", "The remaining notes are on the crystal's structure and ground state.", "The ground state's two gaps alone don't show whether spin–orbit coupling has inverted the bands."], "caution": "The crystal's structure or ground state is in some doubt; see the notes after the results.", "values": {"filled_shells": {"Zn 3d": {"electrons_per_atom": 10.0, "centre_eV": -7.81, "lower_mark_eV": -8.0, "upper_mark_eV": -7.6}, "Sb 5s": {"electrons_per_atom": 1.8, "centre_eV": -9.68, "lower_mark_eV": -11.0, "upper_mark_eV": -5.8}, "Sb 5p": {"electrons_per_atom": 4.6, "centre_eV": -2.76, "lower_mark_eV": -5.4, "upper_mark_eV": -1.1}}, "shares_within_0.3_eV_of_the_valence_band_top_percent": {"Sb 5p": 83, "Ca 3d": 12, "Zn 3d": 1, "the rest": 3}, "shares_within_0.3_eV_of_the_conduction_band_bottom_percent": {"Ca 3d": 34, "Sb 5p": 34, "Sb 5s": 5, "Zn 3d": 1, "the rest": 27}, "shares_of_the_highest_filled_state_percent": {"Sb 5p": 89, "Ca 3d": 8, "Zn 3d": 1, "the rest": 2}, "shares_of_the_lowest_empty_state_percent": {"Ca 3d": 36, "Sb 5p": 20, "Sb 5s": 5, "Zn 3d": 1, "the rest": 38}}, "structure": {"cell": {"a": 16.539, "b": 4.464, "c": 12.219, "beta": 126.15}, "sites": [["Ca", "4i", 0.0983, 0, 0.4435], ["Ca", "4i", 0.2382, 0, 0.8381], ["Zn", "4i", 0.0923, 0, 0.1608], ["Zn", "4i", 0.4581, 0, 0.1894], ["Sb", "4i", 0.1158, 0, 0.9627], ["Sb", "4i", 0.3396, 0, 0.6849], ["Sb", "4i", 0.4098, 0, 0.3672]], "relaxed_in": "r²SCAN+rVV10", "starting_structure": "a calculated one from the Alexandria database"}, "ground_state": {"method": "r²SCAN+rVV10", "program": "our DFT code", "energy_above_hull_meV_per_atom": 8, "magnetic_order": "none"}, "notes_on_the_results": {"notes": ["The remaining notes are on the crystal's structure and ground state.", "In r²SCAN+rVV10, a gap as narrow as this crystal's is often half the real one, or less."]}, "run_times": {"this_property": ["Our DFT code, r²SCAN+rVV10 single point with density of states, 2 runs (14 atoms, 7×7×7 k-mesh, 13×13×13 k-mesh for the density of states): 2.2 to 2.8 min each on 16 vCPUs (AMD EPYC).", "Of these, the runs added for the analysis of the shells (methods run: r²SCAN+rVV10) used 45 vCPU-minutes.", "Of these, the runs added for the analysis of the band edges (methods run: r²SCAN+rVV10) used 36 vCPU-minutes.", "A calculation may also rest on runs that weren't added for it."]}}